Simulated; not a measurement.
{"formula": "MgCdZn2Te4", "space_group": "I-42m", "property": "point defect", "of": {"defect": "Mg on Zn's site"}, "method": {"name": "HSE06 supercell at one k-point, with the atoms held where r²SCAN+rVV10 left them after a search in PBEsol, and corrected for its size", "program": "VASP 6.6.1, with our DFT code for the band gap and the permittivities, and pydefect 0.10.1 for the correction"}, "notes": ["Charges from +2 to −2 were calculated, in a supercell of 48 atoms whose images lie 11.7 Å apart. There, at one mean-value k-point, away from Γ, VASP relaxed 15 defect structures with PBEsol, and then, with r²SCAN+rVV10, the best at each charge that the defect held. A relaxation stops, often at its first step in the second functional, once it is predicted to gain under 4 meV more in the first or 8 meV in the second, and that gain is counted. One that runs out of steps may have up to 50 meV left. The size correction (after Kumagai and Oba) uses a static permittivity of 9.5 to 9.6 by axis.", "An electron that might trap itself beside it wasn't sought. Only the nearest neighbours are listed, so longer bonds may be left out.", "The remaining notes are on the crystal's structure and ground state.", "The gap in r²SCAN+rVV10 is typically 20 to 30% too narrow, by our tests.", "With spin–orbit coupling a gap in r²SCAN+rVV10 is usually too narrow, so it needn't be nearer the real one than the gap without."], "values": {"host_band_gap_eV": 2.24, "stable_charges": [0], "transition_levels": []}, "structure": {"cell": {"a": 6.249, "c": 12.684}, "sites": [["Mg", "2a", 0, 0, 0], ["Cd", "2b", 0, 0, 0.5], ["Zn", "4d", 0, 0.5, 0.25], ["Te", "8i", 0.2469, 0.2469, 0.134]], "relaxed_in": "r²SCAN+rVV10", "starting_structure": "a calculated one from the Alexandria database"}, "ground_state": {"method": "r²SCAN+rVV10", "program": "our DFT code", "energy_above_hull_meV_per_atom": 17, "magnetic_order": "none"}, "notes_on_the_results": {"notes": ["VASP then ran HSE06 on one of the defect's structures and on the perfect cell, with the atoms held. Those are the states that were stable in r²SCAN or might become so, and the hybrid hasn't tested any other charge. The valence-band top is the perfect cell's highest level, moved by r²SCAN's step from its k-point to the true top, and the gap of 2.2 eV is HSE06's by our DFT code. These values leave out spin–orbit coupling, which narrows the ground state's gap by 0.27 eV.", "The defect is neutral at every Fermi level, with no level found in the gap. No positive state was found to be stable in the gap. No negative state was found to be stable in the gap.", "Counting from the valence-band top, the study from r²SCAN+rVV10's energies, in the same gap, has no level in the gap.", "At a charge of 0, it has 4 Te at 2.78 Å, where Zn had 4 Te at 2.65 Å."], "on_the_method": {"known_error": "This sort of defect wasn't checked systematically, but donors' levels deeper than 0.1 eV were 0.3 eV from measured ones on average, and anion vacancies' 0.5 eV."}}, "run_times": {"this_property": ["Our DFT code, r²SCAN single point, 2 runs (8 atoms): 4 s (36 k-points) and 11 s (147 k-points) on 4 vCPUs.", "Our DFT code, r²SCAN single point with band energies, 2 runs (8 atoms, 36 k-points): 6 s (bands at 17 k-points) and 15 s (bands at 39 k-points) on 4 vCPUs (AMD EPYC).", "Our DFT code, HSE06 single point with band energies (8 atoms, 75 k-points, bands at 3 k-points): 95 s on 16 vCPUs (AMD EPYC).", "Our DFT code, r²SCAN single point with band energies (8 atoms, 75 k-points, bands at 4 k-points): 10 s on 4 vCPUs (AMD EPYC).", "Our DFT code, r²SCAN DFPT Γ-point phonons, permittivity and Born charges with their ground state (8 atoms, 75 k-points, 6×6×6 k-mesh for the density and further k-points of its own for the field's response): 44 s on 16 vCPUs (AMD EPYC).", "pydefect, finite-size charge corrections, 14 runs: 2 to 4 s each on 4 vCPUs (AMD EPYC), summing to 31 s.", "Its runs, timed or not, include those on the perfect crystal, and the semilocal search for the defect's structures."]}}